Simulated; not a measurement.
{"formula": "YbCdSn", "space_group": "P-62m", "property": "Seebeck coefficient against doping and temperature", "of": {"carriers": "holes"}, "method": {"name": "Boltzmann equation at a constant relaxation time, on HSE06's bands with spin–orbit coupling, as our own script fitted them to its levels and r²SCAN's", "program": "The DFT code and BoltzTraP2 26.3.1", "known_error": "In our tests on five undoped semimetals at 300 K, it had the wrong sign in two, and missed the measured coefficients by 8 to 79 μV/K, while it gave another, Fe₂VAl, a false gap of about 1 eV. In later tests with the DFT code on ScAs and WSi₂, whose bands overlap by over 1 eV, it had the right signs, and missed their small coefficients by up to 7 μV/K. Our only test on a doped crystal whose bands overlap by over 0.1 eV in r²SCAN was Cu₃SbSe₄, which is really a semiconductor, and there it missed measured coefficients by up to 370 μV/K."}, "notes": ["BoltzTraP2 interpolated the bands from 609 k-points that symmetry leaves distinct, and misses further points near the edges by about 2 meV.", "Each mass is that of one parabolic band with as many holes and the same conductivity or Seebeck coefficient. Those are of the holes alone, and count the undoped crystal's own among them.", "The values without an axis are for grains of all orientations side by side.", "While one sign of carrier conducts, the coefficient depends on how the relaxation time changes with energy, and not on its length. The second set of values has scattering in proportion to the density of states, which in doped crystals missed measurements by more, nearly always falling short, and sometimes had the wrong sign. Among undoped semimetals it had the measured sign in CoSi, NbP, NbAs, TaAs and ScAs, but on r²SCAN's bands not in Fe₂VAl.", "Doping only moves the Fermi level in the static crystal's bands, which is crude at 10²¹ per cm³. Phonon drag and polarons are left out, and whether the crystal can be so doped or so heated isn't calculated.", "The remaining notes are on the crystal's structure and ground state.", "r²SCAN binds trivalent Yb too weakly, by about 0.6 eV for each Yb atom beyond its usual error, and divalent YbCl₂ by 0.4, in our tests against measurement. It also puts Yb's filled 4f levels too high, which narrows the gap of a compound of divalent Yb or closes it."], "caution": "Some of these results are doubtful; see the notes after them.", "values": {"seebeck_coefficient_microvolt_per_K": null}, "structure": {"cell": {"a": 7.598, "c": 4.629}, "sites": [["Yb", "3f", 0.4238, 0, 0], ["Cd", "3g", 0.7497, 0, 0.5], ["Sn", "1a", 0, 0, 0], ["Sn", "2d", "1/3", "2/3", 0.5]], "relaxed_in": "r²SCAN", "starting_structure": "a calculated one from the Materials Project"}, "ground_state": {"method": "r²SCAN", "program": "dft", "energy_above_hull_meV_per_atom": 0, "magnetic_order": "none"}, "notes_on_the_results": {"notes": ["The fit to HSE06's levels misses by more than our check allows. So the figures are only a guide, and aren't counted as this crystal's values.", "The bands are r²SCAN's, corrected by a fit to HSE06's own levels at 63 k-points. Near the edges the fit misses a point that is left out of it by about 38 meV, on average.", "The bands have an overlap of 0.31 eV, against an overlap of 0.17 eV in r²SCAN with spin–orbit coupling. A narrow gap or an overlap can change much with the method, and these results with it. HSE06 places f bands only roughly, so these results would be unreliable if the narrow f bands of Yb lay near a band edge, which this calculation doesn't tell.", "Within 0.3 eV of their top, the valence bands have maxima at Γ (one valley) and at a point near k = (0.25, 0, 0) (6 valleys, in one spin–orbit branch, 0.28 eV lower). Here k is in the reciprocal axes of the conventional cell. Near the valence band's top the fit misses one of HSE06's own levels by 94 meV, so a valley there may be only the fit's, and the holes' masses and coefficients may be well off. Valleys with a barrier of under 15 meV between them count as one. Where the coupling parts the spins, a valley that is named for a point may lie beside it.", "If the real crystal has a gap, even HSE06 may leave it too narrow or closed, since the structure was relaxed without one, which can move the bonds that set it.", "The undoped crystal's own electrons and holes change the coefficient by 10 μV/K or more up to 10²⁰ per cm³ at 300 K, up to 10²⁰ at 600 K and up to 10²⁰ at 900 K, and the second set's often at heavier doping and lower temperature too. Those values, of which some even have their sign reversed, hang on the overlap, and on giving electrons and holes the same relaxation time.", "The undoped values hang on the overlap, and the coefficient above all on the assumption that electrons and holes have the same relaxation time. At 300, 600 and 900 K the two sets disagree even in its sign, so the bands alone don't settle it.", "The highest power factor is sought among the dopings of 10¹⁷ to 10²¹ per cm³ that give the coefficient the carriers' own sign, and leave the Fermi level within 0.5 eV of the overlap. At 300, 600 and 900 K its coefficient is under 100 μV/K in size, so the carriers' own conduction of heat would leave a poor thermoelectric.", "The remaining notes are on the crystal's structure and ground state.", "The ground state's bands, in r²SCAN, touch or overlap only slightly, and that functional can close a real gap.", "Spin–orbit coupling takes the ground state's density of states at the Fermi level from 0.17 to 0.51 per eV per atom. So large a change may come from a sharp peak, and is then unreliable."]}, "run_times": {"this_property": ["r²SCAN+SOC single point with band energies, 14 runs (9 atoms, 324 k-points): from 22 s (bands at 25 k-points) to 1.8 min (bands at 82 k-points) on 16 vCPUs, summing to 14 min.", "Gaussian-process model of a hybrid's correction to the bands, 5 runs: 3 to 8 s each on 4 vCPUs (AMD EPYC), summing to 26 s.", "HSE06+SOC single point with band energies, 9 runs (9 atoms, 36 k-points, bands at 6 k-points, light settings): 3.4 to 10 min each on 32 vCPUs, summing to 69 min.", "BoltzTraP2, band interpolation and Boltzmann transport (9 atoms, 34 bands, 609 irreducible k-points): 36 s on 4 vCPUs (AMD EPYC).", "BoltzTraP2, band interpolation and search for valleys (9 atoms, 34 bands, 609 irreducible k-points): 19 s on 4 vCPUs (AMD EPYC).", "Together these used 41 vCPU-hours."]}}